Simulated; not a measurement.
{"formula": "Mg23Ga6", "space_group": "Fm-3m", "property": "electric field gradients and quadrupole couplings", "method": {"name": "r²SCAN", "program": "dft", "known_error": "In our tests on 74 crystals, 83 quadrupole couplings of various elements lay typically 10% from the measured ones, and within 25% four times in five, though small ones can be far off."}, "notes": ["The gradients are for atoms at rest. Vzz is the tensor's principal value of largest size. A coupling is the size of eQVzz/h, for the isotope's tabulated quadrupole moment Q (Stone, IAEA, INDC(NDS)-0833, 2021). A site's number counts its element's sites in the structure's order."], "caution": "Some of these results are doubtful; see the notes after them.", "structure": {"cell": {"a": 13.666}, "sites": [["Mg", "4a", 0, 0, 0], ["Mg", "8c", 0.25, 0.25, 0.25], ["Mg", "32f", 0.3795, 0.3795, 0.3795], ["Mg", "48h", 0, 0.173, 0.173], ["Ga", "24e", 0.268, 0, 0]], "relaxed_in": "r²SCAN", "starting_structure": "a calculated one from the Alexandria database"}, "values": {"sites": {"Mg1": {"Vzz_1e21_V_per_m2": 0.0}, "Mg2": {"Vzz_1e21_V_per_m2": 0.0}, "Mg3": {"Vzz_1e21_V_per_m2": 0.64, "asymmetry": 0.0, "isotope": "25Mg", "quadrupole_coupling_size_MHz": 3.07, "highest_NQR_line_MHz": 0.92}, "Mg4": {"Vzz_1e21_V_per_m2": -1.45, "asymmetry": 0.55, "isotope": "25Mg", "quadrupole_coupling_size_MHz": 6.97, "highest_NQR_line_MHz": 1.99}, "Ga": {"Vzz_1e21_V_per_m2": 1.47, "asymmetry": 0.0, "Vzz_axis": "along ⟨100⟩", "isotope": "69Ga", "quadrupole_coupling_size_MHz": 6.09, "highest_NQR_line_MHz": 3.05}}}, "ground_state": {"method": "r²SCAN", "program": "dft", "energy_above_hull_meV_per_atom": 58, "magnetic_order": "none"}, "notes_on_the_results": {"notes": ["Among the atoms of Ga, Vzz lies along 3 different directions.", "By Löwdin's projections, Ga's p orbital along the axis of Vzz holds 1.33 electrons, and the two across it 1.33 each on average. These counts move charge from anions to cations, so they compare only between sites with like neighbours, and to about 0.03 electron. In our tests an imbalance of under 0.2 electron followed the gradient poorly.", "At Mg3 and Mg4, a coarser mesh of k-points may change the gradient by up to a quarter, or by 0.04 × 10²¹ V/m² where it is small."]}, "run_times": {"this_property": ["r²SCAN single point with electric field gradients, 2 runs (29 atoms): 8 s (5×5×5 k-mesh) and 15 s (6×6×6 k-mesh) on 16 vCPUs (Intel Xeon).", "r²SCAN single point (29 atoms, 5×5×5 k-mesh): 23 s on 16 vCPUs (Intel Xeon).", "Together these used 12 vCPU-minutes."]}}